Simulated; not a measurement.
{"series": "Ta through monolayer 1H-MoS₂ with no defect, under biaxial tension", "what_changes": "the strain", "about": "These values are gathered from the members' own records, and the series may have further members that aren't given here. A pair of members is compared in the methods that have both. The methods disagree on it if two put it in opposite orders, each by more than any stated margin, and it's otherwise too close to tell if one is within that margin. Signs are counted likewise. A percentage is null where the mean size is within the margin. Agreement between methods doesn't show that they're right.", "quantities": [{"quantity": "the barrier for one neutral atom to pass through, from where it lands on the upper face (0 where it falls into the opening; a low one can hide a deep trap, as it leaves out the energy to get away), in eV"}, {"quantity": "the atom's binding energy in the deepest minimum that was found at the opening with the sheet's atoms in their places, from the free atom (positive where it binds), in eV", "methods_and_checks": ["Plane-wave PAW DFT in our DFT code, on a neutral, free-standing sheet. r²SCAN+rVV10 (in TaS₂ and NbS₂, rev-vdW-DF2) relaxed the minima and paths, which the learned potential PET-MAD-S 1.6 proposed, and the other functionals are single points at its structures. The barriers are unchecked, as we found no measured one for a metal's passage through a known opening. Against related measurements, mostly on supported sheets or bulk crystals, r²SCAN+rVV10 missed two of our marks. Taking a top under the free atom's energy plus 0.3 eV as passable, it gave 4 of 5 reported outcomes (3 of them inferred with DFT's help), but not the only one that was blocked, Au at bilayer silica. For K on graphene it gave a binding 46% (0.46 eV) stronger, and a height just over 7% lower, than those on graphite, against marks of 25% and 7%. It met our marks on 6 bond lengths in graphene's holes (1.2% off on average; 4 are EXAFS fits of N-doped carbon powders) and on adatoms' sites and magnetism (5 of 6 right, but not Co's site). The search can miss a lower path or minimum. A second one, with other random starts and twice the effort, moved 5 of 58 random cases' barriers by over 0.1 eV: one down by 0.4 eV (53%), and four up by 8 to 14%. Another learned potential led DFT to a barrier over 0.1 eV lower in 2 of 27 (by 4 to 5%), and to such a deeper minimum in 1 of 28 (by 7% of its binding). Cells about twice as large moved 10 barriers by 0.05 eV on average (1.5% of their mean, but 45% of the smallest), and their binding energies by up to 7%, though the cases that depend most on the k-mesh weren't among them. In 4 cases VASP, on the same structures, differed by up to 0.02 eV in the barrier (at most 8%) and up to 0.13 eV in the binding energy (29% of that one)."], "agreement": {"margin": 0.1, "all methods": {"on_each_pair's_order": {"agree": 6, "disagree": 0}}, "HSE06+rVV10 against r²SCAN+rVV10": {"on_each_pair's_order": {"agree": 6, "disagree": 0}, "mean_difference": 0.353, "mean_absolute_difference_as_percent_of_the_mean_size": 6.9}, "rev-vdW-DF2 against r²SCAN+rVV10": {"on_each_pair's_order": {"agree": 6, "disagree": 0}, "mean_difference": -0.135, "mean_absolute_difference_as_percent_of_the_mean_size": 3.1}, "RPBE against r²SCAN+rVV10": {"on_each_pair's_order": {"agree": 6, "disagree": 0}, "mean_difference": -1.1, "mean_absolute_difference_as_percent_of_the_mean_size": 21.6}}}]}